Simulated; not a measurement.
{"formula": "Ni5GeSb", "space_group": "P4/mmm", "property": "orbital make-up of the electronic states", "method": {"name": "r²SCAN, with Löwdin's projections of the states", "program": "our DFT code", "known_error": "In our tests on 61 crystals, our DFT code and VASP agreed within 0.05 eV on a centre and 1 point on a share nine times in ten, but another choice of orbitals often changes a share by 10 to 60% of itself, and typically moves a centre by 0.1 eV, or by 0.3 for an early metal's d and 0.7 for a metal's p."}, "notes": ["Our DFT code projects the states on free atoms' orbitals, made orthogonal by Löwdin's method, and our own script averages over energy, so counts and shares are approximate.", "A shell's centre is the mean energy of the middle 80% of its filled states, over all its element's atoms, and its marks are the means around their 10% and 90% points. Its count includes its share of the bonds, so a formally empty shell has one too.", "Energies are from the Fermi level, and states are counted down to −12 eV, or −17 for Ge 4s, Ge 4p, Sb 5s and Sb 5p. A shell may have gaps between its marks, so its centre is a mean and needn't be a level. Weight in a distant band can pull a mark far out, and the centre too.", "Densities of states are of both spins, and are converged to about 5%, except beside narrow peaks and in dips. Those at the Fermi level are averaged over about 0.1 eV, so beside a steep edge they take in its tail.", "The rest of the states lies in shells that aren't named, such as most elements' outer s, or in no orbital, as between the atoms. Most metals' empty p shells aren't projected on, so their neighbours' counts and shares take in part of that weight.", "These states are calculated without spin–orbit coupling, which would split Sb 5p."], "structure": {"cell": {"a": 3.744, "c": 6.376}, "sites": [["Ni", "1a", 0, 0, 0], ["Ni", "4i", 0, 0.5, 0.2807], ["Ge", "1b", 0, 0, 0.5], ["Sb", "1c", 0.5, 0.5, 0]], "relaxed_in": "r²SCAN", "starting_structure": "a calculated one from the Alexandria database"}, "values": {"filled_shells": {"Ni 3d": {"electrons_per_atom": 8.9, "centre_eV": -2.08, "lower_mark_eV": -3.9, "upper_mark_eV": -0.9}, "Ge 4s": {"electrons_per_atom": 1.4, "centre_eV": -10.09, "lower_mark_eV": -11.0, "upper_mark_eV": -6.1}, "Ge 4p": {"electrons_per_atom": 3.3, "centre_eV": -4.33, "lower_mark_eV": -6.5, "upper_mark_eV": -1.7}, "Sb 5s": {"electrons_per_atom": 1.6, "centre_eV": -11.18, "lower_mark_eV": -12.7, "upper_mark_eV": -5.7}, "Sb 5p": {"electrons_per_atom": 3.6, "centre_eV": -5.37, "lower_mark_eV": -7.3, "upper_mark_eV": -2.4}}, "states_at_the_fermi_level_per_eV_per_atom": 0.48, "mean_states_per_eV_per_atom_in_ranges_from_the_fermi_level": {"−1.5 to 0 eV": 1.43, "−0.3 to 0 eV": 0.36, "0 to 0.3 eV": 0.63, "0 to 1.5 eV": 0.44}, "shares_at_the_fermi_level_percent": {"Ni 3d": 74, "Sb 5p": 14, "Ge 4p": 3, "Ge 4s": 2, "Sb 5s": 1, "the rest": 6}, "states_at_the_fermi_level_per_eV_per_atom_of_its_element": {"Ni 3d": 0.49, "Ge 4s": 0.05, "Ge 4p": 0.12, "Sb 5s": 0.024, "Sb 5p": 0.47}}, "ground_state": {"method": "r²SCAN", "program": "our DFT code", "energy_above_hull_meV_per_atom": 63, "magnetic_order": "none"}, "notes_on_the_results": {"notes": ["Within 1.5 eV of the Fermi level the density of states, per eV and atom and averaged over about 0.1 eV, is highest (3.67) at −1.45 eV. It stays above half of that from −2.18 to −1.07 eV, which reaches beyond those 1.5 eV. Within 1.5 eV of the Fermi level it is lowest (0.24) at −0.35 eV."]}, "run_times": {"this_property": ["Our DFT code, r²SCAN single point with density of states (7 atoms, 600 k-points, 3,564-point k-mesh for the density of states): 45 s on 4 vCPUs (Intel Xeon)."]}}